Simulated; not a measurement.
{"formula": "BaMg2Zn", "space_group": "Cmcm", "property": "Bader charges", "method": {"name": "r²SCAN, with Bader's analysis of the density", "program": "our DFT code", "known_error": "In our tests on over 100 crystals, our DFT code's and VASP's mean charges of an element differed by 0.01 e in the median, and by about 0.3 e at most, in perchlorates, where our DFT code's match a calculation with all the electrons."}, "notes": ["A Bader charge is not an oxidation state: in a salt it's usually smaller, and in an alloy it also counts how the atoms share the space.", "Our own script averages the atoms' charges, and gives any maximum of the density on a bond between two like atoms of a non-metal or metalloid to those atoms.", "Electrons between the atoms, as in an electride, count as an atom's unless the density has a maximum there."], "values": {"mean_charges_e": {"Ba": 1.08, "Mg": 0.78, "Zn": -2.63}, "mean_basin_volumes_Å3": {"Ba": 33.4, "Mg": 18.9, "Zn": 47.2}}, "structure": {"cell": {"a": 4.611, "b": 12.392, "c": 8.292}, "sites": [["Ba", "4c", 0, 0.0409, 0.25], ["Mg", "8f", 0, 0.3234, 0.0625], ["Zn", "4c", 0, 0.7637, 0.25]], "relaxed_in": "r²SCAN", "starting_structure": "a calculated one from the Open Quantum Materials Database"}, "ground_state": {"method": "r²SCAN", "program": "our DFT code", "energy_above_hull_meV_per_atom": 4, "magnetic_order": "none"}, "run_times": {"this_property": ["Our DFT code, r²SCAN single point with Bader charges (8 atoms, 384 k-points): 27 s on 4 vCPUs (AMD EPYC)."]}}